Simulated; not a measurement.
{"formula": "Sr9Ni7O21", "space_group": "R-3c", "property": "phonon spectrum", "method": {"name": "harmonic phonons by finite displacements in r²SCAN+U", "program": "The DFT code for the forces and phonopy 4.13 for the interpolation, with our own scripts for the force constants and sums", "known_error": "In our tests of r²SCAN on magnetic insulators, mostly with a U, the highest optical frequency at Γ, without any longitudinal shift, was typically 1% from the measured one and at worst 35% (17 crystals), and the entropy, which lacks the spins' part, up to 22% too low (4)."}, "notes": ["The force constants are from frozen waves at 2 distinct wavevectors, on a superlattice that is at least 16 Å across.", "The LO–TO splitting is from Born charges and ε∞ found by perturbation theory with PBEsol+U, on the crystal as relaxed in PBEsol+U, with a U of 6.2 eV on Ni, so the longitudinal modes and the highest frequency are less sure than the rest.", "The sums over the modes are given whether or not the crystal survives to each temperature, and leave out anharmonicity, thermal expansion and the spins' part.", "An instability between the calculated wavevectors could be missed, as could a weak one to a uniform strain.", "The Debye temperature is that of a Debye spectrum with the same mean frequency, and can lie far from the usual one, which rests on the sound waves.", "The dispersion's lines are in the reciprocal axes of the conventional cell, and run from Γ up to the wave that doubles the primitive cell. A point with * is interpolated, which is least sure for the lowest branches, and can make a real mode imaginary. At ζ = 0 the longitudinal modes have their shift for that direction. Only the lowest and the highest modes are listed, and … stands for the rest.", "Wavevectors q are in the reciprocal axes of the conventional cell.", "The remaining notes are on the crystal's structure and ground state.", "In our tests on oxides of divalent Mn or Ni, the gap in r²SCAN with a U was mostly too narrow, by up to 1.8 eV.", "r²SCAN+U can choose the wrong magnetic order, or give one to a crystal that really has none."], "caution": "The crystal's structure or ground state is in some doubt; see the notes after the results.", "structure": {"cell": {"a": 9.486, "c": 35.733}, "sites": [["Sr", "18e", 0.3255, 0, 0.25], ["Sr", "36f", 0.0033, 0.3582, 0.3618], ["Ni", "6b", 0, 0, 0], ["Ni", "12c", 0, 0, 0.0683], ["Ni", "12c", 0, 0, 0.1407], ["Ni", "12c", 0, 0, 0.2152], ["O", "18e", 0.8504, 0, 0.25], ["O", "36f", 0.0251, 0.1655, 0.4015], ["O", "36f", 0.0007, 0.1599, 0.3152], ["O", "36f", 0.0191, 0.162, 0.5326]], "relaxed_in": "r²SCAN+U (U = 2.4 eV on Ni)", "starting_structure": "a calculated one from the Materials Project"}, "values": {"has_imaginary_modes": false, "highest_frequency_cm-1": 696, "optical_frequencies_at_gamma_cm-1": [39, 72, 72, 74, 80, 80, 88, 88, 91, 91, 95, 101, 101, 102, 102, 104, 104, 105, 105, 107, 109, 112, 112, 115, 115, 115, 116, 116, 118, 119, 119, 120, 122, 124, 124, 127, 127, 129, 129, 132, 132, 137, 144, 146, 146, 147, 150, 151, 151, 154, 154, 158, 158, 161, 163, 164, 164, 165, 171, 171, 177, 177, 178, 182, 182, 182, 185, 185, 187, 189, 189, 190, 190, 190, 190, 199, 199, 200, 200, 203, 207, 208, 208, 209, 209, 210, 210, 216, 222, 222, 222, 223, 228, 228, 236, 239, 239, 263, 263, 266, 266, 278, 278, 282, 284, 289, 294, 316, 316, 328, 330, 330, 330, 333, 333, 333, 338, 347, 347, 347, 350, 355, 374, 374, 377, 377, 382, 382, 392, 392, 393, 397, 398, 398, 405, 405, 411, 411, 412, 412, 422, 422, 428, 428, 429, 431, 431, 433, 433, 437, 441, 441, 444, 444, 445, 446, 446, 454, 454, 464, 464, 466, 466, 472, 473, 479, 486, 486, 488, 488, 501, 518, 518, 522, 534, 543, 555, 555, 556, 556, 560, 560, 560, 560, 570, 570, 572, 572, 584, 588, 589, 589, 589, 595, 595, 603, 608, 609, 610, 610, 622, 623, 623, 630, 641, 642, 646, 647, 647, 650, 650, 663, 663, 670, 670, 673, 675, 679, 696], "frequencies_at_zone_boundary_cm-1": {"q = (0, 1/2, 1)": [63, 66, 67, 72, 73, 73, 77, 79, 80, 83, 87, 90, 93, 94, 94, 96, 99, 100, 101, 101, 102, 105, 105, 108, 108, 110, 111, 114, 115, 116, 116, 116, 117, 120, 121, 123, 124, 128, 129, 129, 131, 131, 132, 132, 136, 141, 141, 142, 143, 144, 144, 146, 150, 152, 155, 155, 158, 159, 161, 162, 163, 168, 174, 174, 176, 178, 179, 181, 182, 183, 186, 189, 191, 191, 193, 194, 194, 199, 199, 200, 205, 205, 206, 207, 209, 210, 212, 213, 213, 216, 218, 219, 225, 226, 229, 236, 236, 238, 241, 253, 264, 264, 271, 271, 273, 286, 287, 289, 293, 300, 310, 316, 322, 328, 328, 329, 331, 332, 337, 337, 340, 344, 348, 348, 365, 370, 374, 375, 382, 384, 386, 388, 388, 394, 398, 401, 402, 405, 407, 408, 408, 409, 416, 423, 424, 424, 425, 427, 431, 431, 433, 433, 436, 442, 443, 445, 447, 448, 450, 451, 452, 453, 463, 463, 465, 468, 471, 481, 484, 486, 486, 488, 488, 489, 516, 522, 534, 534, 550, 557, 558, 558, 559, 560, 561, 564, 565, 566, 569, 570, 574, 576, 586, 590, 592, 595, 602, 602, 603, 606, 607, 609, 609, 617, 618, 622, 627, 634, 642, 642, 646, 647, 656, 657, 664, 669, 670, 676, 682, 684, 686, 687]}, "dispersion_cm-1": {"(ζ, 0, 0)": {"ζ = 0": [0, 0, 0, 39, 72, 72, 74, 79, 81, 89, 89, 91, 91, 95, 101, 101, 102, 102, 104, 104, 105, 105, "…", 673, 675, 679, 681, 696], "ζ = 3/4*": [43, 49, 60, 64, 64, 69, 76, 80, 82, 86, 87, 88, 90, 95, 96, "…", 675, 678, 679, 686, 691], "ζ = 3/2": [63, 66, 67, 72, 73, 73, 77, 79, 80, 83, 87, 90, 93, 94, 94, "…", 676, 682, 684, 686, 687]}, "(ζ, ζ, 0)": {"ζ = 0": [0, 0, 0, 39, 72, 72, 74, 79, 81, 89, 89, 91, 91, 95, 101, 101, 102, 102, 104, 104, 105, 105, "…", 673, 675, 679, 681, 696], "ζ = 1/3*": [60, 65, 68, 69, 75, 75, 78, 78, 86, 86, 88, 90, 90, 93, 93, "…", 677, 680, 684, 685, 686], "ζ = 1/2": [63, 66, 67, 72, 73, 73, 77, 79, 80, 83, 87, 90, 93, 94, 94, "…", 676, 682, 684, 686, 687]}, "(0, 0, ζ)": {"ζ = 0": [0, 0, 0, 39, 72, 72, 75, 79, 79, 89, 89, 91, 91, 95, 101, 101, 102, 102, 104, 104, 105, 105, 107, 109, "…", 670, 670, 675, 679, 685, 696], "ζ = 3/4*": [22, 22, 46, 48, 63, 63, 73, 79, 79, 85, 85, 86, 94, 94, 99, 99, 99, 101, 102, 106, 106, 108, 108, "…", 670, 670, 675, 677, 688, 695], "ζ = 3/2*": [43, 43, 43, 43, 60, 60, 81, 81, 81, 81, 86, 86, 90, 90, 96, 96, 96, 96, 106, 106, 109, 109, 109, 109, 112, 112, 112, 112, 114, 114, 117, 117, 119, 119, 119, 119, 125, 125, 125, 125, 130, 130, 139, 139, "…", 643, 643, 647, 647, 647, 647, 668, 668, 668, 668, 676, 676, 693, 693]}}, "density_of_states": {"bin_width_cm-1": 40, "percent_of_modes": [0, 3, 12, 11, 10, 9, 3, 3, 5, 5, 8, 7, 3, 4, 6, 5, 5, 1]}, "mean_frequency_cm-1": 329, "mean_frequency_by_element_cm-1": {"Sr": 141, "Ni": 310, "O": 415}, "debye_temperature_of_the_mean_frequency_K": 631, "widest_gap_cm-1": 15, "branch_groups": [{"branches": 110, "range_cm-1": [0, 303], "kinetic_energy_percent": {"Sr": 49, "O": 30, "Ni": 21}}, {"branches": 52, "range_cm-1": [310, 454], "kinetic_energy_percent": {"O": 82, "Ni": 18}}, {"branches": 12, "range_cm-1": [463, 501], "kinetic_energy_percent": {"O": 90}}, {"branches": 4, "range_cm-1": [516, 536], "kinetic_energy_percent": {"O": 67, "Ni": 32}}, {"branches": 44, "range_cm-1": [543, 696], "kinetic_energy_percent": {"O": 83, "Ni": 17}}], "zero_point_energy_meV_per_atom": 61.1, "vibrational_free_energy_meV_per_atom": {"50 K": 61, "100 K": 59, "200 K": 49, "298 K": 31, "600 K": -62, "1000 K": -242}, "vibrational_entropy_J_per_K_mol_atoms": {"50 K": 1.5, "100 K": 5.7, "200 K": 14.2, "298 K": 21.4, "600 K": 36.6, "1000 K": 48.9}, "isochoric_heat_capacity_J_per_K_mol_atoms": {"50 K": 3.5, "100 K": 8.9, "200 K": 16.0, "298 K": 19.7, "600 K": 23.4, "1000 K": 24.3}, "isochoric_specific_heat_at_298_K_J_per_g_K": 0.475, "mean_on_site_force_constant_N_per_m": {"Sr": 118, "Ni": 453, "O": 187}, "rms_displacement_along_one_axis_at_298_K_Å": {"Sr": 0.08, "Ni": 0.071, "O": 0.088}, "rms_displacement_along_one_axis_at_0_K_Å": {"Sr": 0.039, "Ni": 0.038, "O": 0.057}, "rms_displacement_by_axis_at_298_K_Å": {"Sr": {"c": 0.085, "perpendicular to c": 0.078}, "Ni": {"c": 0.07, "perpendicular to c": 0.072}, "O": {"c": 0.084, "perpendicular to c": 0.09}}}, "ground_state": {"method": "r²SCAN+U", "program": "dft", "energy_above_hull_meV_per_atom": 3, "magnetic_order": "antiferromagnetic", "kind_of_order_is_decided_in_this_method": false}, "notes_on_the_results": {"notes": ["The optical frequencies at Γ are without the shift of the longitudinal modes, which takes none above the highest.", "The zone's boundary is listed only where a wave doubles the cell. The softest mode there has 61% of its kinetic energy on Sr, 21% on O and 18% on Ni.", "The forces are those of its calculated antiferromagnetic order at 0 K.", "The remaining notes are on the crystal's structure and ground state.", "The magnetic order is undecided, since the lowest states are too close to rank with confidence."]}, "run_times": {"this_property": ["r²SCAN+U single point, 99 runs (spin-polarised): from 2.3 min (74 atoms, 32 k-points) to 24 min (148 atoms, 16 k-points) on 16 vCPUs, summing to 19 h.", "PBEsol+U single point, 2 runs (74 atoms, spin-polarised): 43 s (16 k-points) and 1.7 min (50 k-points) on 16 vCPUs (Intel Xeon).", "PBEsol+U relaxation (74 atoms, 16 k-points, spin-polarised, 8 steps): 75 s on 16 vCPUs (Intel Xeon).", "PBEsol+U single point with band energies, 2 runs (74 atoms, 50 k-points, spin-polarised): 2.4 min (bands at 34 k-points) and 2.6 min (bands at 33 k-points) on 16 vCPUs (Intel Xeon).", "PBEsol+U DFPT permittivity and Born charges with their ground state (74 atoms, 36 k-points, 48-point k-mesh for the field's response in a reduced basis, spin-polarised): 85 min on 32 vCPUs (Intel Xeon).", "phonopy, phonon spectrum and thermal properties from given force constants (74 atoms): 47 s on 4 vCPUs (Intel Xeon).", "phonopy, phonon density of states from given force constants (74 atoms): 7 s on 4 vCPUs (Intel Xeon).", "phonopy, phonon dispersion from given force constants (74 atoms): 5 s on 4 vCPUs (Intel Xeon).", "Together these used 344 vCPU-hours."]}}